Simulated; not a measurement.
{"formula": "C30H22Fe2N4O4", "space_group": "P-1", "property": "refractive index and optical absorption", "method": {"name": "r²SCAN+rVV10 by independent particles, moved to HSE06's gap, without excitons, local fields, phonons or spin–orbit coupling", "program": "dft"}, "notes": ["The onsets rest on HSE06's gap, which is too narrow in such crystals, and leave out excitons, which lower a real edge and so take back much of that error, or reverse it. In our two tests, that gap lay 0.3 and 0.4 eV above the measured edge of absorption.", "Coordinates of k are in the reciprocal axes of the conventional cell.", "The remaining notes are on the crystal's structure and ground state.", "In a crystal of molecules, the gap in r²SCAN+rVV10 was typically 35 to 45% narrower than by G₀W₀ in our tests."], "caution": "Some of these results are doubtful; see the notes after them.", "structure": {"cell": {"a": 7.731, "b": 9.117, "c": 10.146, "alpha": 112.35, "beta": 91.75, "gamma": 112.69}, "sites": [["N", "2i", 0.0163, 0.4637, 0.2244], ["N", "2i", 0.2104, 0.4905, 0.5205], ["H", "2i", 0.0473, 0.0834, 0.8411], ["H", "2i", 0.0642, 0.1251, 0.4397], ["H", "2i", 0.1681, 0.8288, 0.3039], ["H", "2i", 0.2256, 0.0761, 0.0399], ["H", "2i", 0.2921, 0.039, 0.5757], ["H", "2i", 0.3272, 0.6534, 0.9831], ["H", "2i", 0.3159, 0.005, 0.7991], ["H", "2i", 0.3558, 0.3812, 0.0169], ["H", "2i", 0.4092, 0.0717, 0.2411], ["H", "2i", 0.4059, 0.6624, 0.2452], ["H", "2i", 0.4441, 0.3902, 0.2712], ["Fe", "2i", 0.231, 0.337, 0.7367], ["C", "2i", 0.0313, 0.3314, 0.2024], ["C", "2i", 0.0374, 0.7407, 0.2225], ["C", "2i", 0.0539, 0.4457, 0.8261], ["C", "2i", 0.0773, 0.2145, 0.8538], ["C", "2i", 0.1987, 0.2136, 0.5167], ["C", "2i", 0.227, 0.5162, 0.9299], ["C", "2i", 0.2402, 0.3723, 0.9471], ["C", "2i", 0.2362, 0.6352, 0.537], ["C", "2i", 0.2867, 0.4002, 0.567], ["C", "2i", 0.3189, 0.1695, 0.589], ["C", "2i", 0.346, 0.0433, 0.0225], ["C", "2i", 0.3968, 0.003, 0.887], ["C", "2i", 0.4493, 0.0405, 0.1356], ["C", "2i", 0.4599, 0.4719, 0.6715], ["C", "2i", 0.4791, 0.328, 0.6841], ["O", "2i", 0.0607, 0.212, 0.1969], ["O", "2i", 0.2432, 0.7676, 0.5406]], "relaxed_in": "r²SCAN+rVV10", "starting_structure": "a measured one from the Crystallography Open Database"}, "values": {"refractive_index_at_long_wavelengths": 1.79, "electronic_permittivity": 3.22, "refractive_index_at_589_nm": 1.83, "refractive_index_at_589_nm_by_polarisation": {"at 50° from a": 1.69, "at 24° from c": 1.84, "at 17° from b": 1.95}, "birefringence_at_long_wavelengths": 0.248, "birefringence_at_589_nm": 0.268, "abbe_number": 33, "onset_of_direct_absorption_at_1_per_μm_eV": 4.76, "onset_above_band_gap_eV": 0.02, "onset_of_direct_absorption_at_10_per_μm_eV": 5.91, "direct_absorption_at_589_nm_per_μm": 0, "efficiency_of_an_ideal_solar_cell_0.5_μm_thick_by_direct_absorption_percent": 0.0}, "ground_state": {"method": "r²SCAN+rVV10", "program": "dft", "energy_above_hull_meV_per_atom": 278, "magnetic_order": "none"}, "notes_on_the_results": {"notes": ["The shift to HSE06's gap, of 1.62 eV, is probably set by d or f levels. It would then be false for the other transitions, and this spectrum far from the real one.", "Every transition is moved up by 1.62 eV, which makes the least direct gap 4.76 eV, as in HSE06. The band gap in HSE06 is 4.74 eV, and without phonons nothing is absorbed between the two.", "The transition across r²SCAN+rVV10's least direct gap, at a point near k = (0.27, 0.27, 0.17), is weak: its Kane energy 2|p|²/m is 0.02 eV, as a mean over polarisations. The first transition at that point whose mean Kane energy is 1 eV or more lies 1.22 eV higher.", "Some polarisation reaches 1 per μm at 4.76 eV, but from 5.49 to 5.72 eV none does, and only at 5.85 eV do they all. The first polarisation lies at 40° from c and the last at 57° from a, 86° apart. In between, the strongest absorption falls back to 0.18 per μm, at 5.69 eV.", "Up to 12 eV, the mean ε₂, smoothed by 0.1 eV, has 6 peaks, of which the lowest in energy and the most prominent are 0.24 at 5.1 eV, 3.3 at 6.0 eV, 6.3 at 7.0 eV and 4.9 at 8.9 eV.", "A weaker band lies below the main absorption, and the onset at 1 per μm may be either's.", "If this gap lies between the filled and the empty d levels of Fe, HSE06 may overstate it, since in pyrite it sets such levels over 1 eV farther apart than GW does (Zhang and Jiang, 2021, Front. Chem. 9, 747972). The onsets would then be too high, and the index too low."], "on_the_method": {"known_error": "In our test on pyrite, in which so large a shift was set by d levels, this method put the edge of absorption over 1 eV too high."}}, "run_times": {"this_property": ["HSE06 single point with band energies (62 atoms, 12 k-points, bands at 10 k-points): 97 s on 16 vCPUs (Intel Xeon).", "r²SCAN+rVV10 single point with independent-particle optics (62 atoms, 36 k-points, 266 bands, k·p interpolation between the k-points): 78 s on 16 vCPUs (Intel Xeon).", "r²SCAN+rVV10 single point with independent-particle optics (62 atoms, 36 k-points, 1 k-point for the optics, 96 empty bands): 56 s on 16 vCPUs (Intel Xeon).", "Together these used 62 vCPU-minutes."]}}